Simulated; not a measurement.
{"formula": "GaSiTe3", "space_group": "C2/m", "property": "band gap under pressure", "method": {"name": "r²SCAN+rVV10, from cells of slightly less and more volume with the shape and atoms relaxed, at 0 K", "program": "dft", "known_error": "In our tests of r²SCAN on nine mostly stiff crystals without moments, the gap's dE/d ln V was on average 1.0 eV from the measured one and its dE/dP 7 meV per GPa, though a soft crystal's error per GPa can be many times that."}, "notes": ["Its molecules, chains or layers are only weakly bound to one another, so the modulus, and any slope per GPa, is rough.", "The slopes leave out spin–orbit coupling, which can change them."], "caution": "Some of these results are doubtful; see the notes after them.", "values": {"gap_slope_with_pressure_meV_per_GPa": -88.5, "gap_slope_with_log_volume_eV": 1.47, "least_direct_gap_slope_with_log_volume_eV": null, "hydrostatic_bulk_modulus_GPa": 16.6}, "structure": {"cell": {"a": 15.158, "b": 3.913, "c": 10.508, "beta": 98.85}, "sites": [["Ga", "4i", 0.0742, 0, 0.4666], ["Si", "4i", 0.4118, 0, 0.198], ["Te", "4i", 0.135, 0, 0.9516], ["Te", "4i", 0.3229, 0, 0.3821], ["Te", "4i", 0.4222, 0, 0.7251]], "relaxed_in": "r²SCAN+rVV10", "starting_structure": "a calculated one from the Alexandria database"}, "ground_state": {"method": "r²SCAN+rVV10", "program": "dft", "energy_above_hull_meV_per_atom": 102, "band_gap_eV": 0.43, "band_gap_with_spin_orbit_eV": 0.41, "magnetic_order": "none"}, "notes_on_the_results": {"notes": ["With 2% less and more volume (steps of 0.02 in ln V), and the shape and atoms relaxed, the pressure changes by +0.36 and −0.30 GPa, which is a bulk modulus of 16.6 GPa. Each 1% of volume changes a by 0.38%, b by 0.07% and c by 0.51%, and the angles too.", "The r²SCAN+rVV10 gap changes by −28 meV when squeezed and by +31 meV when stretched, so dE/d ln V is 1.47 eV and dE/dP is −88.5 meV per GPa.", "The least direct gap changes by +22 meV when squeezed and by −30 meV when stretched. Those make no single slope. The squeezed side alone gives a dE/d ln V of −1.11 eV and the stretched side −1.52, and neither counts as a result.", "In this method a strain lowers the structure's energy, so it is mechanically unstable, and these results are for it with its symmetry kept.", "The remaining notes are on the crystal's structure and ground state.", "Another structure of this formula, one built by analogy with a form of AlSiTe₃, in space group P-31m, lies 51 meV per atom below the crystal.", "In r²SCAN+rVV10, a gap as narrow as this crystal's is often half the real one, or less."]}, "run_times": {"this_property": ["r²SCAN+rVV10 relaxation in a fixed cell, 9 runs (10 atoms, 120 k-points): from 7 s (3 steps) to 39 s (5 steps) on 16 vCPUs, summing to 3.3 min.", "r²SCAN+rVV10 single point with band energies, 3 runs (10 atoms, 80 k-points, bands at 63 k-points): 8 to 24 s each on 16 vCPUs (Intel Xeon), summing to 46 s.", "Together these used 65 vCPU-minutes."]}}